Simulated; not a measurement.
{"material": "amorphous Si₅₂B₄₈ oxynitride with 21% N", "nominal_atomic_percent": {"B": 18.51, "N": 12.9, "O": 48.53, "Si": 20.06}, "how_its_cells_were_made": "The learned potential PET-MAD-S 1.6 cooled 6 melts of about 101 atoms (starting temperature 4000 to 4400 K) at 110 to 120 K/ps, with its pressure corrected to DFT's, to 45% of their starting temperature, and then to 300 K in a few ps. VASP, in r²SCAN+rVV10 without spin, then relaxed each glass's atoms and volume at 0 K. Springs kept the hot anions from pairing. So fast a quench leaves more disorder than a real glass has, and the composition may really crystallise or unmix.", "caution": "Some of these results are doubtful; see the notes after them.", "cell": "Number 4 of 6. One cell's values scatter about the glass's.", "atoms_in_the_cell": {"B": 17, "N": 13, "O": 48, "Si": 21}, "structure": {"method": "A learned potential's quench, last relaxed in r²SCAN+rVV10 by our DFT code.", "cubic_cell_side_angstrom": 11.02, "positions_angstrom": {"B": [[6.47, 4.56, 5.8], [2.48, 10.94, 4.66], [0.25, 6.48, 7.46], [6.67, 0.25, 5.37], [8.41, 10.81, 10.53], [7.46, 1.44, 8.91], [5.3, 5.09, 9.5], [6.31, 2.64, 4.28], [5.15, 9.14, 7.94], [1.66, 3.11, 4.64], [3.94, 2.93, 9.88], [7.87, 7.49, 3.96], [6.49, 1.07, 2.36], [9.19, 6.43, 10.59], [0.93, 10.3, 10.0], [4.41, 10.68, 6.2], [9.43, 8.63, 0.18]], "N": [[3.33, 0.47, 5.71], [5.59, 8.16, 7.0], [9.12, 7.73, 10.09], [7.59, 0.59, 10.01], [9.33, 5.29, 0.11], [5.62, 10.32, 5.43], [8.1, 10.9, 5.38], [4.72, 7.9, 4.28], [6.36, 1.7, 5.36], [2.52, 3.29, 9.87], [1.78, 2.95, 6.06], [0.22, 2.72, 8.46], [1.02, 0.56, 10.14]], "O": [[6.4, 5.91, 5.96], [4.82, 5.86, 2.24], [2.45, 1.3, 8.11], [9.24, 9.99, 0.1], [0.47, 8.27, 3.53], [1.31, 10.34, 5.0], [3.25, 5.44, 0.31], [8.59, 9.23, 7.76], [7.57, 0.29, 2.75], [3.18, 1.58, 1.34], [9.45, 1.81, 3.88], [4.6, 7.83, 0.59], [4.94, 3.8, 9.57], [9.99, 10.36, 3.48], [10.92, 5.97, 2.28], [5.68, 0.62, 1.35], [5.16, 5.77, 8.33], [0.59, 5.23, 7.04], [6.23, 2.27, 2.96], [5.44, 9.02, 9.29], [6.38, 1.37, 8.07], [9.19, 7.32, 3.8], [7.38, 8.27, 4.95], [4.39, 1.66, 10.18], [0.46, 3.56, 4.13], [7.54, 6.78, 8.24], [9.98, 3.08, 6.46], [1.32, 6.17, 9.93], [2.65, 2.67, 3.77], [8.46, 2.34, 8.58], [2.73, 0.09, 3.33], [10.24, 9.29, 5.82], [0.7, 1.61, 2.44], [9.88, 8.17, 1.37], [9.86, 3.54, 2.05], [1.24, 7.42, 7.75], [9.85, 0.47, 7.36], [6.28, 4.01, 4.56], [5.73, 5.72, 10.65], [7.04, 6.84, 3.06], [9.98, 6.86, 7.63], [0.82, 4.26, 0.59], [6.66, 3.81, 6.93], [3.11, 8.15, 9.55], [4.39, 10.21, 7.5], [3.88, 10.28, 0.08], [4.35, 2.63, 6.94], [0.76, 8.98, 9.92]], "Si": [[4.31, 0.77, 0.5], [5.44, 6.87, 3.29], [0.02, 9.55, 4.44], [2.31, 1.51, 2.66], [9.15, 10.23, 6.58], [2.95, 1.83, 6.69], [8.82, 7.74, 8.36], [4.6, 6.2, 0.67], [4.28, 8.88, 10.41], [6.17, 6.64, 7.42], [8.78, 0.34, 3.86], [10.45, 4.79, 1.22], [1.62, 7.65, 9.3], [10.38, 7.4, 2.71], [1.96, 4.77, 10.61], [1.5, 1.93, 9.27], [5.94, 2.36, 6.88], [10.62, 2.62, 3.11], [0.44, 3.61, 6.97], [5.8, 8.61, 5.33], [9.8, 2.06, 7.75]]}}, "density": {"method": "The volume that VASP's r²SCAN+rVV10 gave after the learned potential's quench.", "known_error": "It was 4% from the measured density (root mean square) in 45 oxide glasses and dense films.", "g_per_cm3": 2.14}, "thermal_conductivity": {"method": "Calculated by the harmonic theory of Allen and Feldman, in r²SCAN+rVV10 without spin, by our plane-wave PAW DFT code. That relaxed the cell's atoms again at its volume, to 0.003 eV/Å, and found its force constants by perturbation theory, at 500 eV and Γ. They were interpolated to 4×4×4 wavevectors, with the long-ranged forces of the Born charges. A mode's diffusivity sums its couplings to the others by the heat flux, and we gave that sum's delta function a Gaussian's standard deviation of 1.8 meV, which is four spacings of the lower half of the modes. The modes have Bose–Einstein statistics, and the structure is frozen at every temperature. Anharmonicity, the long free paths of sound waves, any electrons' heat and a film's interfaces are left out.", "known_error": "It usually reads low, and it failed its check on films. For about 55 bulk oxide glasses at room temperature, it gave a median 0.8 of the measured value, and 0.65 to 1.1 for eight in ten. About a quarter of those were measured as diffusivities, which we multiplied by our own heat capacities. For 19 oxide and nitride films the median was 0.8 too, but that range was 0.5 to 1.6, and it predicted the changes between one laboratory's films no better than assuming none. In–Zn and In–Ga–Zn oxides read 0.45 to 0.75, and no oxide of Hf or Zr could be checked. Other temperatures are nearly unchecked, and the cold values can be much lower still, as Si₃N₄'s was at 100 K.", "at_300_k_w_per_m_k": 0.803, "along_x_y_and_z_at_300_k_w_per_m_k": [0.716, 0.958, 0.735], "by_temperature_w_per_m_k": {"100 K": 0.374, "150 K": 0.532, "200 K": 0.648, "250 K": 0.735, "300 K": 0.803, "400 K": 0.901, "500 K": 0.966, "600 K": 1.01}}, "dielectric_response": {"method": "Perturbation theory in r²SCAN+rVV10 by our DFT code, on a shifted 2×2×2 mesh, with the ions' part from the harmonic modes at Γ. One soft mode can dominate that part in a cell.", "known_error": "These weren't themselves checked against measurements. In 356 oxide cells both constants were a median 2% above those of a method in VASP, whose static constant erred by about 25% against measured oxides. That one was 1.6 to 1.8 times too high for five of nine films with much La or Zr, and only 0.4 to 0.6 of the four highest measured constants, those of Nb₂O₅, SrTa₂O₆, LaLuO₃ and a bismuth borate.", "electronic_dielectric_constant": 2.39, "static_dielectric_constant": 4.08, "mean_born_charges_e": {"B": 2.08, "N": -1.84, "O": -1.63, "Si": 3.19}}, "notes_on_the_results": {"caution": ["In this cell, as last relaxed in r²SCAN+rVV10 by our DFT code, boron has only two neighbours within 2 Å at 3 of 17 sites. The learned potential's fast quench often leaves such atoms, which a real glass needn't have. In r²SCAN+rVV10, cells with them typically have a harmonic mode at 1,800 to 2,100 cm⁻¹, which cells without them lack."]}, "run_times": ["r²SCAN+rVV10 relaxation, perturbation theory with a field and Allen–Feldman sums in our DFT code (99 atoms): 432 s on 16 vCPUs (AMD EPYC)."]}